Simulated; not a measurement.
{"film": "amorphous In–Zn oxide (In:Zn = 2:1)", "defect": "one added H", "method": "Plane-wave PAW DFT in VASP 6.6.1, with the potentials In_d, Ga_d_GW, Zn, O and H, at 450 eV, in a periodic amorphous cell of about 72 metal atoms, made self-consistent at the one k-point (¼, ¼, ¼). Each run begins with a rough one in PBEsol, which in a charged cell gives a BRMIX warning, as it starts from neutral atoms. Every run is a single point at a structure that r²SCAN relaxed in our DFT code, in a cell that a learned potential had quenched. A defect's structure is a minimum from a search about one site. It needn't be the lowest there, nor its charge the stable one. The cell has one defect for about 100 O, and a uniform background cancels any charge. Its O are matched to the perfect film's by the least movement, which also names any vacant site, and a distance from the defect is from the nearest of that site and its H. r²SCAN and LAK are meta-GGAs, and HSE06 is a screened hybrid. A shift is a core electron's binding energy, as XPS sees it, less its element's mean in the perfect cell. An initial-state shift has no hole, and is that of the depth of r²SCAN's 1s level, for the metals too. A shift with the hole comes from the cost in total energy of taking an electron from one atom's O 1s, In 3d, Ga 2p or Zn 2p shell and out of the cell, while the valence electrons relax, without spin, and the atoms and the other core electrons are held. That cost less the 1s level's depth is set against its mean over eight O, or two atoms of that metal, drawn at random from the perfect cell, and the difference is added to the initial-state shift. A defect's cell is aligned with the perfect one on the levels of the half of the atoms that lie furthest from the defect. The atoms described are any hydroxyl's O, the nearest metal to any H on metal and, where electrons are trapped, the nearby metal or pair of metals whose spheres gain most s electrons in r²SCAN. Beside an H, those must also match the metals that hold the electrons in our DFT code. If that leaves no O or no metal, the most changed one is added, which is that within 4 Å whose 1s level the defect moves most, up or down. In, Ga and Zn count as bonded to O within 2.65, 2.35 and 2.5 Å, and to H within 2.45, 2.2 and 2.25, and H to O within 1.3.", "film's_making": "The film is modelled by 8 cubic, periodic and stoichiometric cells of 168 atoms, with no surface and no hydrogen of their own. A learned potential cooled each from a melt, at 30 K/ps from 1,900 to 700 K, at no pressure. Most compositions were cooled more slowly, but those like this one then tend to crystallise. r²SCAN relaxed the cells to zero pressure, though a cube keeps a shear stress of about 1 GPa, and aged them: it put a vacancy (neutral, and +2) or a proton at each O, or a hydride beside each metal atom, relaxed, undid that and relaxed again, and kept any form that was over 0.04 eV lower with no O–O or metal–metal bond. A wider search can still find lower ones. A sputtered or ALD film isn't made so, and its structure may differ.", "known_errors": "An initial-state shift can have the wrong sign beside a defect: in our first 450 or so defects, r²SCAN's hole added 0.4 to 1.0 eV at a hydroxyl, and took 0.3 to 1.0 eV from a metal with trapped electrons, 0.2 ± 0.1 from a hydride's metal and 0.1 ± 0.2 from an O beside a vacancy. Beside a charged defect that was alone, with no free carriers, the shifts would be roughly 0.2 eV higher for each positive charge and lower for each negative one, which can be 100% of them, and that isn't added. The few drawn atoms leave the zero of the shifts with a hole unsure by about 0.04 eV, or 8% of a shift of 0.5 eV. In five defects' cells, a cutoff of 600 eV or four k-points moved r²SCAN's shifts by at most 0.01 eV, or 2% of their mean size. Between gases, such shifts were within about 5% of those of PySCF with all electrons, though each metal had only two or three gases. No larger cell was tried, and no second code has repeated a film.", "lab_check": "Against hydroxyls' measured O 1s shifts in eight crystalline hydroxides and oxyhydroxides, r²SCAN's were 14% (0.16 eV) off on average, mostly too small, which passes our bar of 25%. LAK's and HSE06's were 12% off. In amorphous InGaZnO₄, ZnGa₂O₄ and ZnAl₂O₄, seven separations of O 1s from a metal's line, less the same in that metal's own oxide, were 92% (0.23 eV) off in r²SCAN, which misses that bar, though the sources themselves scatter by 0.1 to 0.3 eV. The shifts of metal–metal bonds in GaSe and InSe had the right sign and were 33% too small, but are too few for a test. No shift at a vacancy or a hydride was checked.", "series": "XPS shifts: added H atoms in amorphous In–Zn oxide (In:Zn = 2:1)", "cell": {"name": "cell 6, site 154", "atoms_with_no_defect": "In48 Zn24 O96", "side_Å": 13.01, "film's_density_g/cm³": 6.48}, "charge": "+1", "hydrogen_is": "a hydroxyl", "atoms_within_4_Å_of_the_defect_or_described_below,_by_their_numbers_in_this_cell,_xyz_in_Å": "H 168: 0.00 0.00 0.00; O 151: -0.81 0.15 0.61; O 122: 1.39 -0.37 -0.49; In 2: 1.75 -1.59 1.12; In 24: -1.89 -1.64 1.01; In 32: 0.04 0.92 2.55; Zn 52: -2.48 1.25 -0.10; O 146: 1.08 2.27 1.33; In 30: 2.47 1.51 -0.11; O 81: 0.00 -2.81 0.94; O 100: 0.34 0.26 -3.18; In 43: 2.14 -0.69 -2.42; O 154: 1.27 -0.79 2.95; O 96: 1.32 2.68 -1.52; O 149: -3.33 0.02 1.18; O 85: -1.89 2.92 -0.74; In 40: 0.03 3.57 -0.03; O 102: -3.10 0.34 -1.81; Zn 71: -1.68 0.61 -3.17; O 150: -2.31 -2.74 -0.75; Zn 67: 0.19 2.26 -3.01; O 165: 3.53 0.23 1.35", "about_this_form": ["The film doesn't go back once this defect is undone, so its changes include a lasting rearrangement."], "atoms": [{"line": "O 1s of atom 151", "is": "a hydroxyl's O", "neighbours_(and_how_many_O_each_metal_has)": "Zn at 2.12 Å (4 O), In at 2.13 Å (5 O), In at 2.25 Å (6 O); H at 1.023 Å", "from_the_defect_Å": 1.02, "in_the_perfect_film": "Zn at 1.93 Å (4 O), Zn at 2.12 Å (4 O), In at 2.12 Å (5 O), In at 2.24 Å (6 O)", "moved_from_there_Å": 0.15, "initial-state_shift_in_r²SCAN_eV": 0.84, "of_which_the_change_from_the_perfect_film_eV": 0.49, "shift_with_the_hole_eV": {"r²SCAN": 1.38, "LAK": 1.5, "HSE06": 1.4}}, {"line": "Zn 2p of atom 71", "is": "the most changed metal within 4 Å", "neighbours": "O at 1.94, 1.97, 1.98 and 2.05 Å; nearest metal Zn at 2.49 Å", "from_the_defect_Å": 3.64, "in_the_perfect_film": "O at 1.87, 1.98, 2.08 and 2.11 Å; nearest metal Zn at 2.71 Å", "moved_from_there_Å": 0.36, "initial-state_shift_in_r²SCAN_eV": 0.49, "of_which_the_change_from_the_perfect_film_eV": 0.24, "shift_with_the_hole_eV": {"r²SCAN": 0.47, "LAK": 0.47, "HSE06": 0.48}}], "other_atoms_within_4_Å": {"columns": "the atom (and its neighbours), its distance from the defect in Å, its initial-state shift in r²SCAN, and the change in that from the perfect film, in eV", "rows": ["O 122 (In3, was In3Zn) 1.52 -0.04 -0.11", "In 2 (5 O) 2.61 0.11 -0.04", "In 24 (5 O) 2.70 0.20 0.02", "In 32 (6 O) 2.71 -0.26 0.05", "Zn 52 (4 O) 2.78 0.34 0.04", "O 146 (In3Zn) 2.84 -0.27 -0.02", "In 30 (6 O) 2.90 -0.58 -0.13", "O 81 (In4) 2.96 0.20 -0.11", "O 100 (In2Zn2) 3.21 -0.17 0.06", "In 43 (6 O) 3.30 -0.20 -0.03", "O 154 (In3) 3.31 0.03 -0.01", "O 96 (In2Zn2) 3.35 -0.04 -0.07", "O 149 (In3Zn) 3.54 0.30 0.04", "O 85 (In2Zn) 3.56 -0.32 0.07", "In 40 (6 O) 3.57 -0.50 -0.10", "O 102 (InZn3) 3.61 0.68 0.17", "O 150 (In3Zn) 3.66 0.69 0.08", "Zn 67 (4 O) 3.77 0.41 -0.13", "O 165 (In3Zn) 3.78 -0.21 -0.01"]}, "initial-state_shifts_in_r²SCAN_of_the_cell's_95_O_other_than_a_hydroxyl's": {"mean_change_from_the_perfect_film_of_the_11_within_4_Å_eV": 0.01, "greatest_eV": {"here": 0.74, "at_the_same_sites_in_the_perfect_film": 0.66}, "number_over_+0.8_eV": {"here": 0, "at_the_same_sites_in_the_perfect_film": 0}}, "rough_addition_to_the_shifts_beside_the_defect_if_it_were_alone,_with_no_background_or_free_carriers,_as_a_point_charge_in_the_film's_calculated_static_permittivity_eV": 0.18, "mean_seconds_for_one_hole_on_16_vCPUs,_with_the_last_two_starting_from_r²SCAN's_orbitals": {"the start in PBEsol": 236, "r²SCAN": 451, "LAK": 520, "HSE06": 2253}, "run_times": ["r²SCAN ground state, with core levels and field gradients, in VASP, 2 runs (168 to 169 atoms): 586 to 589 s each on 16 vCPUs (Intel Xeon).", "single points with a core hole in r²SCAN, then LAK, then HSE06, in VASP, 2 runs (169 atoms): 3,128 to 3,794 s each on 16 vCPUs (Intel Xeon).", "LAK ground state, with core levels and field gradients, in VASP (169 atoms): 642 s on 16 vCPUs (Intel Xeon).", "HSE06 ground state, with core levels and field gradients, in VASP (169 atoms): 2,884 s on 16 vCPUs (AMD EPYC)."]}